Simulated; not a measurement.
{"formula": "Ti6Ni5Ru", "space_group": "C2/m", "property": "Bader charges", "method": {"name": "r²SCAN, with Bader's analysis of the density", "program": "our DFT code", "known_error": "In our tests on over 100 crystals, our DFT code's and VASP's mean charges of an element differed by 0.01 e in the median, and by about 0.3 e at most, in perchlorates, where our DFT code's match a calculation with all the electrons."}, "notes": ["Sites are numbered by element in the order of the structure's list, and are given only where an element's atoms differ by 0.05 e or more.", "A Bader charge is not an oxidation state: in a salt it's usually smaller, and in an alloy it also counts how the atoms share the space.", "Our own script averages the atoms' charges, and gives any maximum of the density on a bond between two like atoms of a non-metal or metalloid to those atoms.", "Electrons between the atoms, as in an electride, count as an atom's unless the density has a maximum there.", "The remaining notes are on the crystal's structure and ground state.", "r²SCAN can give a metal moments that are too large, or that the real one lacks, and can choose the wrong order."], "caution": "The crystal's structure or ground state is in some doubt; see the notes after the results.", "structure": {"cell": {"a": 13.144, "b": 5.949, "c": 4.31, "beta": 104.95}, "sites": [["Ti", "4g", 0, 0.2471, 0], ["Ti", "8j", 0.1732, 0.2497, 0.6445], ["Ni", "2c", 0, 0, 0.5], ["Ni", "4i", 0.1576, 0, 0.0975], ["Ni", "4i", 0.3424, 0, 0.8884], ["Ru", "2d", 0, 0.5, 0.5]], "relaxed_in": "r²SCAN", "starting_structure": "a calculated one from the Alexandria database"}, "values": {"mean_charges_e": {"Ti": 1.3, "Ni": -1.24, "Ru": -1.63}, "charges_of_unlike_sites_e": {"Ti1": 1.38, "Ti2": 1.26, "Ni1": -1.08, "Ni2": -1.33, "Ni3": -1.23}, "mean_basin_volumes_Å3": {"Ti": 10.1, "Ni": 16.4, "Ru": 20.6}}, "ground_state": {"method": "r²SCAN", "program": "our DFT code", "energy_above_hull_meV_per_atom": 53, "magnetic_order": "antiferromagnetic"}, "notes_on_the_results": {"notes": ["The remaining notes are on the crystal's structure and ground state.", "The crystal's relaxation began in space group Immm with 12 atoms in the primitive cell, and didn't keep that symmetry.", "Against the structure on which the magnetic orders were first compared, the lowest one's relaxation strains the crystal by up to 8.0% and shifts atoms by up to 0.35 Å."]}, "run_times": {"this_property": ["Our DFT code, r²SCAN single point with Bader charges (24 atoms, 288 k-points, spin-polarised): 3.4 min on 16 vCPUs (Intel Xeon)."]}}